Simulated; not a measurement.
{"formula": "CuAsO3", "space_group": "Pmma", "property": "magnetic moments under pressure", "method": {"name": "r²SCAN+rVV10, from cells of slightly less and more volume with the shape and atoms relaxed, at 0 K", "program": "dft", "known_error": "In our tests of r²SCAN on three strongly magnetic metals, the net moment's fall with pressure was within 12% of the measured one in two of them, but three times too small in YFe₂, and in 29 crystals whose d ln m/d ln V was 1 or more, another meta-GGA found no magnetic order in half, and typically differed by a factor of two in the rest."}, "notes": ["The remaining notes are on the crystal's structure and ground state.", "r²SCAN binds monovalent Cu in oxides too weakly against divalent Cu and the metal, by about 0.1 eV for each Cu atom in our test against measurement. So it makes Cu₂O unstable against CuO and Cu, though the real one is stable.", "Without a U, r²SCAN+rVV10 can turn an insulating oxide or halide with moments into a metal.", "r²SCAN+rVV10 can give a metal moments that are too large, or that the real one lacks, and can choose the wrong order."], "caution": "Some of these results are doubtful; see the notes after them.", "values": {"log_moment_slope_with_log_volume": -0.16, "hydrostatic_bulk_modulus_GPa": 53.2}, "structure": {"cell": {"a": 8.278, "b": 6.479, "c": 4.568}, "sites": [["Cu", "4g", 0, 0.2428, 0], ["As", "2e", 0.25, 0, 0.4761], ["As", "2f", 0.25, 0.5, 0.4217], ["O", "4i", 0.0893, 0, 0.2167], ["O", "4j", 0.0836, 0.5, 0.2065], ["O", "4k", 0.25, 0.2904, 0.6393]], "relaxed_in": "r²SCAN+rVV10", "starting_structure": "a calculated one from the Alexandria database"}, "ground_state": {"method": "r²SCAN+rVV10", "program": "dft", "energy_above_hull_meV_per_atom": 122, "magnetic_order": "antiferromagnetic"}, "notes_on_the_results": {"notes": ["With 2% less and more volume (steps of 0.02 in ln V), and the shape and atoms relaxed, in the same magnetic order, the pressure changes by +1.17 and −0.96 GPa, which is a bulk modulus of 53.2 GPa. Each 1% of volume changes a by 0.55%, b by 0.03% and c by 0.41%.", "The integral of the spin density's size, which is 0.17 μB per atom, changes by +0.34% when squeezed and by −0.31% when stretched, so d ln m/d ln V is −0.16.", "Its elastic constants didn't settle whether the structure is mechanically stable, and these results are for it with its symmetry kept.", "The remaining notes are on the crystal's structure and ground state.", "The crystal's relaxation began in space group Pmma with 10 atoms in the primitive cell, and didn't keep that symmetry.", "Against the structure on which the magnetic orders were first compared, the lowest one's relaxation strains the crystal by up to 2.7% and shifts atoms by up to 0.27 Å."]}, "run_times": {"this_property": ["r²SCAN+rVV10 relaxation in a fixed cell, 6 runs (40 atoms, 192 k-points, spin-polarised): from 81 s (4 steps) to 3.7 min (7 steps) on 16 vCPUs, summing to 12 min."]}}